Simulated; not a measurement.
{"material": "amorphous La₀.₈Tm₀.₂O₁.₅ on SiGe", "family": "amorphous insulators on silicon, germanium and other cubic channels", "design": {"channel": "SiGe", "host": "La", "guest": "Tm", "share": 0.2, "nitrogen": 0}, "what": "one cell of amorphous La₀.₈Tm₀.₂O₁.₅", "formula": "La29Tm7O54", "method": "Quenched from the melt with the learned potential PET-MAD, which also gave the vibrations, and relaxed with its cell in r²SCAN (our DFT code). The gap with vibrations is from one snapshot, so its difference from the gap at rest is noisy. A gap is at Γ. It passes over one filled level for every 20 anions, and up to as many empty ones that are spread over fewer than ten atoms. The optical permittivity is from r²SCAN in VASP.", "check_against_measurements": {"summary": "This method failed its check, against internal photoemission from one group on 12 channels and photoemission from seven groups on silicon. Between channels, a change in the insulator's conduction edge over the channel's valence edge was 0.68 eV off (root mean square), where 0.5 was allowed and predicting no change gives 0.70. A change of insulator was 0.69 eV off for electrons, against 0.64, and 0.87 for holes, against 0.92. Without silica, both were about twice as far off as predicting no change. Against internal photoemission, the conduction edges of insulators other than silica lay 0.5 eV too low on silicon, on average, and 0.5 eV too high on germanium. Barriers for holes were 0.7 eV too high on average, and Al₂O₃'s and HfO₂'s on silicon 0.9 to 2.3 eV too high. Nine of the alloy channels weren't compared, SiGe among them. The channel's gap, which the barrier for electrons subtracts, is unchecked, as are the density, the permittivity and the bonds.", "properties": {}}, "known_limit": "Where our DFT code holds a lanthanide's 4f shell in the core, it uses pslibrary's PAW files with an added f projector. That projector was set by agreement with VASP, so a repeat in VASP isn't wholly independent.", "caveats": ["The learned potential treated Tm as Lu. DFT has Tm with its 4f shell in the core, so the edges leave out any 4f levels.", "By our own rule, a cell is partly crystallised if its cations' strongest Bragg peak is over half a perfect crystal's. Glassy ones have 0.15 to 0.4 of it, and some lie between.", "The hybrid's gaps of these glasses can miss those of real films by about 2 eV either way. Silica's is 9.9 eV against a measured 8.9 (Afanas'ev and Stesmans, 2000)."], "quench_ps": 14.1, "partly_crystallised": false, "density_g_cm3": 6.635, "optical_permittivity_zz": 4.211, "gap_ev": {"r2scan": 3.984, "hse06": 4.972, "dielectric_dependent_pbe0": 5.598, "dielectric_dependent_pbe0_with_vibrations": 5.399}, "cations": {"La": {"anions_around": 6.276, "median_bond_angstrom": 2.446}, "Tm": {"anions_around": 5.857, "median_bond_angstrom": 2.229}}, "largest_force_left_ev_angstrom": 0.042, "structure_from_learned_potential": {"lattice_angstrom": [[11.474, 0.0, 0.0], [0.0, 11.474, 0.0], [0.0, 0.0, 11.474]], "sites_fractional": [["La", 0.0125, 0.5696, 0.3692], ["La", 0.5112, 0.8357, 0.4197], ["La", 0.6743, 0.3914, 0.46], ["O", 0.2793, 0.3747, 0.3697], ["O", 0.0216, 0.501, 0.1814], ["O", 0.4041, 0.7165, 0.6632], ["O", 0.3088, 0.1924, 0.5687], ["O", 0.4631, 0.4119, 0.0787], ["La", 0.2819, 0.0122, 0.6527], ["O", 0.3714, 0.4302, 0.6206], ["La", 0.6075, 0.5071, 0.9259], ["O", 0.7394, 0.4468, 0.2102], ["O", 0.5633, 0.131, 0.1158], ["O", 0.0809, 0.0518, 0.7158], ["La", 0.0523, 0.8954, 0.8474], ["O", 0.3236, 0.9074, 0.4774], ["O", 0.3669, 0.9214, 0.1731], ["O", 0.9736, 0.2343, 0.1936], ["O", 0.8833, 0.9489, 0.9609], ["La", 0.2004, 0.9948, 0.3413], ["O", 0.7009, 0.2235, 0.3143], ["O", 0.0661, 0.8377, 0.455], ["La", 0.2293, 0.7241, 0.526], ["Tm", 0.989, 0.9533, 0.575], ["La", 0.694, 0.6367, 0.2525], ["O", 0.1107, 0.5631, 0.5566], ["O", 0.543, 0.0353, 0.4038], ["La", 0.1061, 0.2286, 0.8518], ["O", 0.8376, 0.9936, 0.4792], ["La", 0.4614, 0.2677, 0.7185], ["O", 0.4261, 0.5242, 0.8491], ["Tm", 0.5014, 0.5561, 0.6594], ["O", 0.5998, 0.593, 0.4992], ["La", 0.1453, 0.3298, 0.2237], ["O", 0.3227, 0.2481, 0.8842], ["O", 0.2653, 0.5687, 0.0809], ["La", 0.7237, 0.0979, 0.9498], ["O", 0.7993, 0.25, 0.553], ["O", 0.6447, 0.8611, 0.256], ["Tm", 0.6568, 0.0505, 0.2555], ["O", 0.3999, 0.8056, 0.9573], ["La", 0.7614, 0.7015, 0.5998], ["O", 0.5187, 0.3838, 0.3223], ["O", 0.4598, 0.0375, 0.7322], ["O", 0.8354, 0.5106, 0.6342], ["La", 0.3503, 0.0853, 0.0488], ["La", 0.8987, 0.8579, 0.3088], ["O", 0.6372, 0.9025, 0.9634], ["O", 0.0307, 0.3692, 0.4007], ["O", 0.2687, 0.1552, 0.2179], ["La", 0.8801, 0.3763, 0.071], ["Tm", 0.6055, 0.3171, 0.1649], ["O", 0.6144, 0.4106, 0.7323], ["La", 0.6676, 0.0731, 0.5745], ["O", 0.0265, 0.3532, 0.713], ["Tm", 0.524, 0.8182, 0.1003], ["O", 0.1147, 0.7376, 0.9702], ["La", 0.4199, 0.2191, 0.3953], ["O", 0.0711, 0.0866, 0.4552], ["O", 0.9164, 0.2086, 0.9363], ["O", 0.1894, 0.8218, 0.7098], ["O", 0.4758, 0.6971, 0.2494], ["La", 0.8106, 0.3232, 0.7353], ["La", 0.003, 0.5591, 0.7308], ["Tm", 0.0828, 0.5549, 0.0135], ["O", 0.8539, 0.7293, 0.1571], ["La", 0.2911, 0.6853, 0.8395], ["O", 0.9093, 0.5408, 0.9297], ["La", 0.3796, 0.5234, 0.2569], ["La", 0.1829, 0.3632, 0.5527], ["O", 0.6241, 0.8647, 0.5914], ["O", 0.5557, 0.2485, 0.5384], ["La", 0.2315, 0.7699, 0.1434], ["O", 0.6944, 0.1483, 0.7658], ["O", 0.8395, 0.0321, 0.2221], ["O", 0.9217, 0.8113, 0.7012], ["O", 0.2121, 0.6596, 0.3225], ["O", 0.1734, 0.5201, 0.8492], ["La", 0.9044, 0.1899, 0.3861], ["O", 0.0812, 0.9081, 0.2054], ["O", 0.1336, 0.3598, 0.0172], ["O", 0.1645, 0.0459, 0.9671], ["La", 0.8013, 0.7585, 0.9727], ["La", 0.5378, 0.8503, 0.7838], ["La", 0.995, 0.0621, 0.0908], ["O", 0.6972, 0.3213, 0.9939], ["O", 0.6423, 0.6695, 0.7792], ["O", 0.8365, 0.6784, 0.4027], ["O", 0.6358, 0.669, 0.0544], ["Tm", 0.3143, 0.4211, 0.9595]]}, "structure_after_r2scan": {"lattice_angstrom": [[11.753, 0.131, -0.183], [0.131, 11.399, 0.128], [-0.183, 0.128, 11.353]], "sites_fractional": [["La", 0.0098, 0.5728, 0.3638], ["La", 0.5052, 0.8369, 0.422], ["La", 0.6682, 0.3889, 0.4698], ["O", 0.2812, 0.3741, 0.3681], ["O", 0.0268, 0.5003, 0.178], ["O", 0.4048, 0.7247, 0.6628], ["O", 0.3134, 0.194, 0.5742], ["O", 0.4702, 0.4158, 0.0785], ["La", 0.2711, 0.0135, 0.6541], ["O", 0.3728, 0.4366, 0.6132], ["La", 0.6044, 0.5102, 0.9291], ["O", 0.7447, 0.4417, 0.2207], ["O", 0.5664, 0.1319, 0.1171], ["O", 0.0778, 0.052, 0.7128], ["La", 0.0446, 0.896, 0.8448], ["O", 0.3192, 0.9112, 0.4754], ["O", 0.3677, 0.9188, 0.1747], ["O", 0.9764, 0.2304, 0.1953], ["O", 0.8767, 0.9463, 0.9504], ["La", 0.1975, 0.9941, 0.3315], ["O", 0.7054, 0.2157, 0.3266], ["O", 0.0642, 0.829, 0.4444], ["La", 0.2298, 0.7227, 0.52], ["Tm", 0.9954, 0.9426, 0.5679], ["La", 0.6943, 0.6347, 0.262], ["O", 0.1107, 0.5653, 0.5513], ["O", 0.5433, 0.0342, 0.4047], ["La", 0.1092, 0.2333, 0.8518], ["O", 0.8436, 0.9928, 0.4697], ["La", 0.4671, 0.2563, 0.7239], ["O", 0.427, 0.5286, 0.8458], ["Tm", 0.4966, 0.5561, 0.6576], ["O", 0.598, 0.5999, 0.4989], ["La", 0.1458, 0.3265, 0.2256], ["O", 0.3245, 0.2498, 0.8839], ["O", 0.268, 0.568, 0.0802], ["La", 0.7179, 0.0945, 0.9554], ["O", 0.8024, 0.2496, 0.561], ["O", 0.6451, 0.8563, 0.2626], ["Tm", 0.66, 0.0468, 0.2595], ["O", 0.3982, 0.8059, 0.9568], ["La", 0.7563, 0.7037, 0.6039], ["O", 0.5208, 0.3787, 0.3247], ["O", 0.4331, 0.038, 0.7615], ["O", 0.8308, 0.5113, 0.6433], ["La", 0.3495, 0.0851, 0.0422], ["La", 0.8978, 0.8567, 0.2987], ["O", 0.6322, 0.9046, 0.9683], ["O", 0.0331, 0.3704, 0.403], ["O", 0.2754, 0.1556, 0.2191], ["La", 0.8789, 0.3818, 0.0747], ["Tm", 0.6104, 0.3161, 0.1691], ["O", 0.6128, 0.4134, 0.7309], ["La", 0.68, 0.0738, 0.5684], ["O", 0.0275, 0.3564, 0.7109], ["Tm", 0.5228, 0.8169, 0.103], ["O", 0.1179, 0.738, 0.9636], ["La", 0.4189, 0.2143, 0.3973], ["O", 0.074, 0.0809, 0.4508], ["O", 0.9176, 0.2166, 0.9306], ["O", 0.1751, 0.8205, 0.6995], ["O", 0.4779, 0.695, 0.2519], ["La", 0.8115, 0.3264, 0.7452], ["La", 0.0041, 0.562, 0.7239], ["Tm", 0.0877, 0.553, 0.0093], ["O", 0.8532, 0.7185, 0.1598], ["La", 0.2892, 0.6907, 0.8355], ["O", 0.9152, 0.5371, 0.9275], ["La", 0.383, 0.5226, 0.2574], ["La", 0.1896, 0.3681, 0.5537], ["O", 0.622, 0.871, 0.5969], ["O", 0.5564, 0.2425, 0.5431], ["La", 0.2338, 0.7718, 0.1388], ["O", 0.6775, 0.1456, 0.7676], ["O", 0.831, 0.0288, 0.198], ["O", 0.9203, 0.8053, 0.6973], ["O", 0.2205, 0.6627, 0.3192], ["O", 0.178, 0.5222, 0.8441], ["La", 0.9091, 0.1975, 0.3912], ["O", 0.0771, 0.9057, 0.1963], ["O", 0.1447, 0.359, 0.0179], ["O", 0.1631, 0.0475, 0.9672], ["La", 0.7939, 0.7554, 0.9702], ["La", 0.5339, 0.8564, 0.7863], ["La", 0.9898, 0.0641, 0.0821], ["O", 0.6996, 0.3239, 0.9976], ["O", 0.6537, 0.6798, 0.7941], ["O", 0.8379, 0.6789, 0.4089], ["O", 0.6351, 0.6672, 0.0599], ["Tm", 0.3194, 0.4232, 0.9585]]}, "run_times": ["r²SCAN and HSE06 on the channel's crystal in our DFT code (8 atoms): 40 s on 16 vCPUs (AMD EPYC).", "melt, quench and vibrations of the glass with PET-MAD, 6 runs (90 atoms): 1,223 to 1,494 s each on 4 vCPUs (AMD EPYC).", "r²SCAN relaxation of the glass in our DFT code, 6 runs (90 atoms): 175 to 708 s each on 16 vCPUs (AMD EPYC, Intel Xeon).", "levels of the glass in our DFT code, once with HSE06 and twice with dielectric-dependent PBE0, 6 runs (90 atoms): 217 to 317 s each on 16 vCPUs (AMD EPYC).", "melt and quench of the insulator on the channel with PET-MAD, 10 runs (204 atoms): 472 to 1,075 s each on 16 vCPUs (AMD EPYC, Intel Xeon).", "r²SCAN relaxation of the stack in our DFT code, 10 runs (204 atoms): 181 to 524 s each on 16 vCPUs (AMD EPYC, Intel Xeon)."]}